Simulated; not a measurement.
{"material": "amorphous SiO₂/largely crystalline HfO₂ with an oxide layer of 75% Ti and 25% Tc", "family": "dipole layers between amorphous silica and largely crystalline hafnia", "design": {"dopant": "Tc", "codopant": "Ti", "share": 75}, "added_cations_1e14_per_cm2": {"Tc": 1.81, "Ti": 5.44}, "method": "Learned potentials made this structure. NEP89 quenched the two films, and PET-MAD relaxed them, and then, with every mass set to 25 u, melted the middle of the stack at 5000 K, held it at 3200 K for 4.5 ps, cooled it to 1400 K in 9 ps and then to 100 K, and relaxed it. r²SCAN at 500 eV (PAW, Γ point, dipole correction) then relaxed it for up to 12 steps, towards 0.12 eV/Å. Atoms tagged 0 stayed where the potentials put them, and those tagged 2 moved as one body. The undoped stacks' and crystalline oxides' values were calculated beforehand in the DFT code, with the same PAW files. A threshold shift is the vacuum step of a blank, which is the same stack with a layer of HfO₂, less this stack's. In trials with Tc alone, no chain of bonds joined the silica to the hafnia in 8 of 11 cells. The shift of such a cell is that of two separate faces with the oxide between them, and not of a bonded gate stack.", "check_against_measurements": "This method missed its check: for six elements, differences between mean shifts were 0.32 V off, where 0.25 was allowed and predicting no change gives 0.44. That supports a large change's direction, and not its size. The other quantities are unchecked. No measured shift was compared for Tc. Measured with Ti alone, in other stacks: about +0.25 V for 1 nm of its oxide (Maeng et al., Applied Physics Letters 96, 082905, 2010).", "limits": "There is no silicon channel, gate metal or fixed charge, and the layer was put at the interface by hand. The potentials have no explicit long-range electrostatics. PET-MAD's energies favour large dipoles more than r²SCAN's do, so it probably exaggerates differences between layers. The slab's free faces can set its gap. The melt's height is fixed by an assumed volume for each oxide, which the added thickness mostly repeats.", "note": "This is one small glass. Its step scatters from glass to glass by 0.6 to 1.2 V, depending on the layer, so only the mean of many is a prediction. A state's shares are as the DFT code divides it among the atoms, and another division would give other shares.", "zero_of_the_shifts": "The blank only adds HfO₂ to HfO₂, which should shift nothing, yet its vacuum step lies 0.26 ± 0.05 V from that of the stack with no layer, for an unknown cause. So the zero of these shifts is unsure by about that much, and those from the blank were mostly more negative than the measured ones.", "threshold_shift_of_all_cells_V": {"mean": -0.349, "standard_error": 0.079, "cells": 114, "mean_from_the_stack_with_no_layer": -0.101}, "r2SCAN": {"vacuum_step_hafnia_less_silica_eV": -0.537, "slab_gap_eV": 1.208, "highest_filled_state_shares": {"O": 0.95, "Si": 0.0, "Hf": 0.05, "Ti": 0.0, "Tc": 0.0}, "lowest_empty_state_shares": {"O": 0.46, "Si": 0.0, "Hf": 0.02, "Ti": 0.02, "Tc": 0.5}, "threshold_shift_V": -0.753, "largest_force_left_eV_per_angstrom": 0.108, "dopants": {"Tc": {"effective_coordination_number": 4.01, "oxygen_bond_angstrom": 1.724, "share_of_its_oxygens_on_Si": 0.0, "share_of_its_oxygens_on_Hf": 0.5}, "Ti": {"effective_coordination_number": 4.02, "oxygen_bond_angstrom": 1.842, "share_of_its_oxygens_on_Si": 0.36, "share_of_its_oxygens_on_Hf": 0.45}}, "Si_O_Si_bridges": 44, "oxygens_on_one_Si": 8, "O_O_bonds": 0}, "structure_from_the_learned_potentials": {"cell_angstrom": [10.5, 10.5, 30.0], "elements": "O O O Si O Si Si Si Si O O O Si O O Si O O Si O Si O O Si O Si O Si O Si O O O O O Si O O Si O Si O O O O O O Si O O O O O O O Si O Si Si Si Si O Si O O O O O Si O O O O Hf O Hf Hf O O O O O O O O O Hf Hf O O O Hf O Hf O O O O Hf O Hf O O O Hf O Hf Hf O O O O Hf Hf Hf O Hf Hf O Hf O O O Hf Hf Hf O O O Hf O Hf O O O O O O O O Hf O O O Ti O Ti Tc Ti O O O O O O Ti O O O Ti O O Tc O O O Ti O O O O", "tags": "101001111001011111000011000010001111110101010010000100011110101101010100221221221222211121211122222122112111212212211112111122121221112121111222111111111111111111111111111", "positions_angstrom": [[2.921, 5.163, 10.302], [8.64, 5.703, 7.636], [2.489, 9.89, 9.186], [5.654, 4.928, 6.827], [6.681, 10.021, 8.936], [6.178, 1.044, 9.192], [0.546, 7.757, 11.758], [3.055, 6.362, 11.412], [1.618, 4.816, 9.352], [6.353, 4.644, 8.273], [8.553, 8.902, 7.518], [9.146, 4.015, 12.306], [1.719, 0.686, 8.617], [8.591, 0.418, 12.121], [7.296, 6.023, 11.868], [7.351, 10.236, 12.901], [2.369, 0.28, 12.318], [9.855, 2.086, 10.625], [2.967, 1.622, 6.048], [2.766, 3.223, 5.737], [8.082, 9.222, 9.016], [2.188, 3.916, 8.106], [7.821, 7.893, 9.924], [10.385, 3.346, 11.465], [8.873, 7.211, 5.489], [7.969, 4.474, 8.483], [9.904, 9.843, 5.477], [2.728, 4.519, 6.691], [9.499, 7.336, 11.844], [0.227, 0.651, 6.018], [0.451, 7.987, 6.859], [4.494, 1.259, 5.555], [6.534, 3.4, 11.859], [9.186, 10.18, 9.709], [8.217, 4.465, 10.034], [2.41, 8.336, 9.491], [1.729, 1.695, 9.871], [5.26, 6.964, 14.999], [8.563, 2.838, 6.095], [1.146, 2.812, 12.334], [8.208, 5.837, 6.066], [7.466, 1.659, 9.974], [2.876, 1.287, 7.642], [5.186, 10.003, 15.778], [8.455, 3.114, 7.709], [5.592, 3.574, 5.961], [1.557, 6.508, 12.05], [9.53, 8.482, 6.305], [0.432, 0.506, 7.634], [6.58, 5.996, 6.018], [1.726, 0.815, 5.356], [0.941, 8.23, 10.24], [4.114, 5.325, 6.952], [0.811, 6.047, 8.645], [7.326, 1.817, 5.68], [7.928, 7.496, 11.511], [6.098, 0.747, 12.561], [8.783, 0.949, 10.619], [3.97, 6.973, 14.068], [1.43, 6.865, 7.393], [5.587, 2.066, 11.771], [1.761, 5.754, 6.242], [7.74, 4.48, 11.582], [0.47, 4.295, 10.318], [8.563, 4.352, 5.41], [4.11, 6.177, 12.621], [5.712, 1.647, 7.794], [3.454, 7.713, 10.568], [5.797, 2.002, 6.223], [7.2, 8.697, 12.356], [2.737, 7.598, 8.023], [9.898, 2.016, 5.714], [8.25, 3.088, 22.831], [9.724, 10.087, 24.215], [2.337, 3.446, 14.621], [9.725, 3.087, 24.215], [1.886, 8.337, 23.112], [4.043, 6.187, 19.636], [0.519, 4.835, 24.583], [2.999, 6.587, 22.828], [8.922, 3.207, 17.371], [5.72, 6.589, 22.634], [8.578, 1.338, 24.644], [3.327, 4.837, 24.642], [8.248, 6.59, 22.831], [1.812, 4.799, 20.976], [5.671, 2.969, 20.559], [2.937, 8.013, 19.326], [0.519, 8.338, 24.586], [0.249, 4.938, 16.023], [5.719, 10.088, 22.634], [5.837, 10.043, 20.585], [4.125, 3.354, 19.274], [0.244, 6.575, 20.49], [0.473, 3.086, 22.627], [5.767, 1.337, 24.59], [3.001, 3.088, 22.827], [8.579, 8.34, 24.644], [4.473, 3.086, 24.217], [1.732, 1.542, 20.966], [7.136, 1.339, 23.119], [3.326, 1.338, 24.641], [4.494, 1.096, 20.344], [6.972, 1.389, 20.901], [7.138, 4.838, 23.117], [7.083, 8.367, 16.568], [5.808, 6.722, 20.477], [7.927, 1.45, 18.637], [0.47, 10.086, 22.628], [6.632, 3.009, 18.802], [0.471, 6.588, 22.629], [8.58, 4.84, 24.643], [8.217, 8.38, 18.326], [7.134, 8.339, 23.121], [1.888, 4.836, 23.112], [1.499, 3.085, 18.89], [2.633, 4.802, 19.118], [2.798, 1.449, 19.282], [0.879, 0.671, 17.471], [4.47, 10.087, 24.218], [6.966, 8.344, 21.065], [8.718, 6.044, 17.568], [1.524, 6.499, 18.801], [5.206, 3.176, 17.262], [1.887, 1.338, 23.111], [9.724, 6.588, 24.215], [9.814, 4.821, 20.316], [5.768, 4.837, 24.588], [7.075, 10.058, 18.951], [4.471, 6.586, 24.218], [5.722, 3.087, 22.633], [3.465, 10.088, 16.691], [1.777, 9.27, 15.79], [5.664, 5.189, 17.092], [3.326, 8.337, 24.64], [1.749, 8.061, 20.92], [0.518, 1.338, 24.583], [3.816, 1.511, 17.397], [9.442, 7.809, 19.737], [2.777, 9.956, 18.676], [0.245, 3.072, 20.514], [2.998, 10.088, 22.828], [8.247, 10.088, 22.831], [5.766, 8.337, 24.593], [6.881, 10.269, 16.108], [8.788, 10.486, 17.26], [5.612, 7.016, 16.857], [0.012, 10.058, 16.503], [2.115, 9.636, 13.875], [4.536, 8.534, 20.409], [2.714, 6.297, 14.859], [0.774, 8.823, 12.947], [7.618, 10.311, 14.463], [10.075, 8.415, 17.015], [3.114, 4.478, 17.088], [3.686, 2.3, 14.353], [3.025, 0.674, 14.836], [8.06, 4.745, 15.24], [5.044, 1.507, 10.303], [2.099, 4.849, 15.684], [9.484, 1.805, 19.719], [6.474, 4.836, 20.943], [9.073, 4.719, 16.571], [3.474, 8.502, 13.708], [5.015, 2.945, 15.243], [4.106, 8.049, 17.4], [2.432, 1.796, 11.535], [10.292, 0.082, 14.91], [6.615, 7.165, 18.694], [6.669, 1.499, 16.865], [4.118, 2.46, 12.438]]}, "structure_after_r2SCAN": {"cell_angstrom": [10.5, 10.5, 30.0], "elements": "O O O Si O Si Si Si Si O O O Si O O Si O O Si O Si O O Si O Si O Si O Si O O O O O Si O O Si O Si O O O O O O Si O O O O O O O Si O Si Si Si Si O Si O O O O O Si O O O O Hf O Hf Hf O O O O O O O O O Hf Hf O O O Hf O Hf O O O O Hf O Hf O O O Hf O Hf Hf O O O O Hf Hf Hf O Hf Hf O Hf O O O Hf Hf Hf O O O Hf O Hf O O O O O O O O Hf O O O Ti O Ti Tc Ti O O O O O O Ti O O O Ti O O Tc O O O Ti O O O O", "tags": "101001111001011111000011000010001111110101010010000100011110101101010100221221221222211121211122222122112111212212211112111122121221112121111222111111111111111111111111111", "positions_angstrom": [[2.884, 5.128, 10.324], [8.64, 5.703, 7.636], [2.477, 9.874, 9.174], [5.654, 4.928, 6.827], [6.681, 10.021, 8.936], [6.217, 1.054, 9.188], [0.527, 7.731, 11.752], [3.026, 6.334, 11.428], [1.598, 4.802, 9.348], [6.353, 4.644, 8.273], [8.553, 8.902, 7.518], [9.12, 4.051, 12.303], [1.719, 0.686, 8.617], [8.534, 0.378, 12.136], [7.254, 6.019, 11.845], [7.315, 10.193, 12.939], [2.252, 0.415, 12.576], [9.888, 2.03, 10.766], [2.967, 1.622, 6.048], [2.766, 3.223, 5.737], [8.082, 9.222, 9.016], [2.188, 3.916, 8.106], [7.808, 7.888, 9.912], [10.364, 3.386, 11.475], [8.873, 7.211, 5.489], [7.969, 4.474, 8.483], [9.904, 9.843, 5.477], [2.728, 4.519, 6.691], [9.471, 7.332, 11.834], [0.227, 0.651, 6.018], [0.451, 7.987, 6.859], [4.494, 1.259, 5.555], [6.528, 3.372, 11.869], [9.193, 10.161, 9.728], [8.194, 4.444, 10.035], [2.398, 8.323, 9.494], [1.74, 1.649, 9.915], [5.305, 6.887, 15.008], [8.563, 2.838, 6.095], [1.158, 2.986, 12.358], [8.208, 5.837, 6.066], [7.527, 1.662, 9.939], [2.876, 1.287, 7.642], [5.245, 9.79, 15.859], [8.455, 3.114, 7.709], [5.592, 3.574, 5.961], [1.518, 6.466, 12.044], [9.53, 8.482, 6.305], [0.432, 0.506, 7.634], [6.58, 5.996, 6.018], [1.726, 0.815, 5.356], [0.928, 8.209, 10.236], [4.114, 5.325, 6.952], [0.811, 6.047, 8.645], [7.326, 1.817, 5.68], [7.901, 7.49, 11.498], [6.068, 0.736, 12.64], [8.79, 0.922, 10.651], [3.978, 6.885, 14.108], [1.43, 6.865, 7.393], [5.576, 2.041, 11.797], [1.761, 5.754, 6.242], [7.709, 4.479, 11.578], [0.401, 4.253, 10.239], [8.563, 4.352, 5.41], [4.09, 6.14, 12.63], [5.712, 1.647, 7.794], [3.424, 7.684, 10.581], [5.797, 2.002, 6.223], [7.149, 8.672, 12.347], [2.737, 7.598, 8.023], [9.898, 2.016, 5.714], [8.447, 2.903, 22.93], [9.921, 9.902, 24.314], [2.402, 3.193, 14.7], [9.922, 2.902, 24.314], [2.083, 8.152, 23.211], [4.182, 5.993, 19.79], [0.716, 4.65, 24.682], [3.196, 6.402, 22.927], [8.91, 3.209, 17.447], [5.917, 6.404, 22.733], [8.775, 1.154, 24.743], [3.524, 4.652, 24.741], [8.445, 6.406, 22.931], [1.984, 4.607, 21.065], [5.827, 2.805, 20.656], [3.103, 7.836, 19.441], [0.716, 8.153, 24.685], [0.394, 4.743, 16.157], [5.916, 9.903, 22.733], [6.084, 9.87, 20.676], [4.263, 3.165, 19.394], [0.45, 6.356, 20.611], [0.67, 2.902, 22.726], [5.965, 1.152, 24.69], [3.199, 2.903, 22.926], [8.776, 8.155, 24.743], [4.67, 2.901, 24.317], [1.914, 1.357, 21.07], [7.334, 1.154, 23.218], [3.523, 1.153, 24.74], [4.711, 0.889, 20.408], [7.167, 1.241, 20.953], [7.335, 4.653, 23.217], [7.23, 8.287, 16.74], [5.94, 6.518, 20.601], [8.04, 1.378, 18.741], [0.667, 9.901, 22.728], [6.737, 2.908, 18.882], [0.668, 6.403, 22.728], [8.777, 4.655, 24.742], [8.269, 8.042, 18.588], [7.332, 8.154, 23.22], [2.086, 4.651, 23.211], [1.668, 2.901, 18.999], [2.788, 4.621, 19.202], [2.984, 1.262, 19.403], [1.145, 0.609, 17.429], [4.667, 9.902, 24.318], [7.184, 8.143, 21.099], [8.895, 6.046, 17.597], [1.691, 6.314, 18.896], [5.274, 2.955, 17.33], [2.084, 1.153, 23.21], [9.921, 6.403, 24.314], [9.978, 4.63, 20.419], [5.965, 4.652, 24.687], [7.408, 9.899, 19.02], [4.668, 6.401, 24.317], [5.92, 2.902, 22.732], [3.504, 9.881, 16.783], [1.832, 9.058, 15.915], [5.751, 5.043, 17.074], [3.523, 8.152, 24.739], [1.952, 7.868, 21.034], [0.716, 1.153, 24.682], [3.927, 1.326, 17.493], [9.646, 7.58, 19.865], [2.888, 9.771, 18.775], [0.425, 2.892, 20.615], [3.195, 9.903, 22.927], [8.444, 9.904, 22.93], [5.964, 8.152, 24.692], [6.909, 10.104, 16.182], [8.995, 10.919, 17.024], [5.704, 6.847, 16.86], [0.034, 10.166, 16.55], [2.019, 9.552, 14.046], [4.757, 8.393, 20.434], [2.818, 6.067, 14.923], [0.786, 8.788, 12.931], [7.62, 10.199, 14.502], [10.063, 8.614, 17.222], [3.263, 4.231, 17.166], [3.762, 2.062, 14.388], [3.117, 0.475, 14.982], [8.25, 4.742, 15.247], [5.105, 1.483, 10.316], [2.251, 4.607, 15.761], [9.667, 1.679, 19.713], [6.645, 4.654, 21.048], [9.192, 4.677, 16.624], [3.395, 8.388, 13.816], [5.078, 2.718, 15.296], [4.212, 7.825, 17.477], [2.358, 1.829, 11.626], [10.613, -0.023, 14.864], [6.698, 6.864, 18.776], [6.66, 1.296, 17.025], [4.107, 2.422, 12.452]]}, "run_times": ["melt and quench of 2 cells with the learned potential PET-MAD, 64 runs (171 atoms): 2,274 to 5,690 s each on 4 vCPUs (AMD EPYC, Intel Xeon).", "r²SCAN relaxation, 128 runs (171 atoms): 137 to 883 s each on 16 vCPUs (AMD EPYC, Intel Xeon).", "HSE06 single point, 3 runs (171 atoms): 1,009 to 1,162 s each on 16 vCPUs (AMD EPYC)."]}